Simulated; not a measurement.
{"formula": "Na4Ba3As4", "space_group": "Immm", "property": "spin–orbit splittings at the band edges", "method": {"name": "r²SCAN with spin–orbit coupling", "program": "dft", "known_error": "In our tests on 11 semiconductors with no atom heavier than tellurium, r²SCAN's split-off energies were typically 5% under the measured ones (in Carrier and Wei, arXiv:cond-mat/0403409), while its gaps are usually too narrow, and its spin splittings have had only one test against measurement (Sakano et al., arXiv:1205.3005)."}, "notes": ["The bands, and so the gap, were made self-consistent with spin–orbit coupling, with no atom moved.", "The crystal has an inversion, which with time reversal keeps every level twofold, so no band's spins are split.", "Coordinates of k are in the reciprocal axes of the conventional cell."], "caution": "The crystal's structure or ground state is in some doubt; see the notes after the results.", "values": {"r²SCAN_gap_without_the_coupling_eV": 0.25, "r²SCAN_gap_with_the_coupling_eV": 0.24, "valence_top_at": "zone-boundary point k = (0, 0, 1)", "conduction_bottom_at": "near k = (0, 0.49, 0.24)", "valence_spin_splitting_meV": 0, "valence_spin_splitting_coefficient_α_eV_Å": 0, "conduction_spin_splitting_meV": 0, "conduction_spin_splitting_coefficient_α_eV_Å": 0}, "structure": {"cell": {"a": 4.912, "b": 7.613, "c": 16.196}, "sites": [["Na", "8l", 0, 0.2997, 0.3244], ["Ba", "2a", 0, 0, 0], ["Ba", "4j", 0.5, 0, 0.3727], ["As", "4h", 0, 0.1647, 0.5], ["As", "4i", 0, 0, 0.2086]], "relaxed_in": "r²SCAN+rVV10", "starting_structure": "a calculated one, made by putting other elements into a structure from the Materials Project or the Crystallography Open Database and relaxing it with the learned potential PET-OMat"}, "ground_state": {"method": "r²SCAN+rVV10", "program": "dft", "energy_above_hull_meV_per_atom": 0, "magnetic_order": "none"}, "notes_on_the_results": {"notes": ["Without the coupling, neither edge is a threefold level that lies clear of the other bands, so no split-off energy is given.", "The remaining notes are on the crystal's structure and ground state.", "In r²SCAN+rVV10, a gap as narrow as this crystal's is often half the real one, or less."]}, "run_times": {"this_property": ["r²SCAN single point, 2 runs (11 atoms): 6 s (45 k-points) and 11 s (135 k-points) on 4 vCPUs (Intel Xeon).", "r²SCAN single point with band energies (11 atoms, 80 k-points, bands at 79 k-points): 9 s on 16 vCPUs (Intel Xeon).", "r²SCAN single point with band energies (11 atoms, 80 k-points, bands at 17 k-points): 27 s on 4 vCPUs (Intel Xeon).", "r²SCAN+SOC single point with band energies (11 atoms, 48 k-points, with a search for the band edges over many further k-points): 20 s on 16 vCPUs (Intel Xeon).", "Together these used 11 vCPU-minutes."]}}